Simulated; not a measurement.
{"property": "hyperfine couplings of a paramagnetic defect, as ESR and ENDOR would see them", "host": "monoclinic HfO₂", "formula": "HfO2", "defect": "Mg on a site of Hf next to Zr on a site of Hf", "symbol": "Mg_Hf–Zr_Hf", "charge": -1, "spin_S": "1/2", "method": "Every coupling is calculated by DFT, and not measured, in the plane-wave PAW program VASP 6.6.1 (a patched build), with the tensors as in Szász, Hornos, Marsman and Gali (Phys. Rev. B 88, 075202). Each is under its method's name: the screened hybrid HSE06; DD-PBE0, an unscreened hybrid with a share of 1/ε∞ = 0.22 of exact exchange (with ε∞ from r²SCAN in our DFT code); the meta-GGA r²SCAN; or the GGA PBEsol. With less exact exchange a trapped carrier tends to spread further. The cell has 144 sites, on r²SCAN's lattice from our DFT code, with the Γ point alone, a cutoff of 405 eV and the PAW files Hf_sv, Mg_pv, O and Zr_sv_GW. The starting structure and the spin came from an earlier search over sites, shapes and spins, in r²SCAN and HSE06 in our DFT code. HSE06 relaxed it at that spin, aiming at forces under 0.05 eV/Å. Each method was then made self-consistent at that one structure and spin, from HSE06's orbitals. The contact term includes VASP's perturbative term for the core's polarisation at O, which VASP finds with a GGA's potential in every method. It leaves out the frozen core's polarisation at Hf, Mg and Zr. No quadrupole coupling is given for Hf, as the field gradient there depends too much on the PAW file or on spin–orbit coupling. The calculation is scalar-relativistic, with no spin–orbit coupling, and so has no g shift and no orbital term. It has no vibrations either. Nuclear spins, moments and abundances are from EasySpin's table, after Stone (IAEA INDC(NDS)-0658 and 0650).", "lab_check": "For nuclei other than transition-metal guests' own, the method passed its check against 73 measured couplings of 45 centres: HSE06's median error in a coupling's size was 7%, with 65 within 30%. DD-PBE0's was 7%, r²SCAN's 10% and PBEsol's 19%. HSE06's median error in 16 measured quadrupole couplings' sizes was 8%, and 58 of 71 centres had the point group of their source's model. Signs weren't checked, and many of the measured values were read from abstracts or from others' tables. Another 8 measured centres have no finished calculation.", "known_error": "In tests in HSE06 on a few centres, the largest coupling of the atom with the most spin changed by up to 7% in a cell twice as large (5 centres, in SiC, AlN, Si₃N₄ and HfO₂), by up to 3% with a higher cutoff and finer grids (9 centres), and by under 1% when relaxed further (10). In the first two of those tests, weaker couplings changed by up to 11% and 6%. All of those were at the Γ point. For five more centres in smaller cells of InGaZnO₄, In₂O₃ and ZnO, three of them at a mean-value point, the higher cutoff and finer grids changed none by over 4%. In narrower gaps the spin reaches further, and the errors are larger: for Se⁺ in Si, in PBEsol, 512 sites on a mesh changed the nearest Si's coupling by about 20%, and a weaker one by over a factor of two. Each PAW file was tested on a few small radicals or free ions, against all-electron X2C in PySCF in the same functional, with the coupling's operator by our own code. Each isotope below has VASP's error in a for the worst test with s-like spin, and for the worst with pure p or d spin, whose a comes from polarisation alone, where there was such a test. Those errors are percentages of the all-electron HSE06 value, and a positive one lies on the side away from zero. With p or d spin, much of r²SCAN's and PBEsol's difference from HSE06 in a is this error in the core's treatment, so b and the atoms' spins compare the functionals more fairly. The field gradients weren't tested in that way. Quadrupole couplings of B, Zn, Ga, Ge and In may be somewhat off. Searching 61 defects again, with three times the random moves, found a lower state at 7 of their 183 stable charges (4%).", "definitions": "Couplings are for H = S·A·I, with the state's whole spin S, and include the sign of the isotope's magnetic moment. The isotropic part a is the contact term. The axial part b is half of the dipolar principal value of largest size, so an axial tensor has a + 2b along its axis and a − b across it. At g = 2, 28.0 MHz splits a line by 1 mT. Vzz is the electric field gradient's principal value of largest size, and η is |Vxx − Vyy|/|Vzz|. In the methods other than HSE06, b and Vzz are from the principal values whose axes lie nearest to HSE06's. An atom's spin is the net spin, in electrons, of all the space that is nearer to it than to any other atom, so a vacancy's is shared among its neighbours. The parts by angular momentum are those within its PAW sphere, which misses much of a diffuse orbital and can take in some of a neighbour's. Places are in Å from the defect's middle. They and the axes are in the Cartesian frame of the primitive cell below. A small v is a vacancy.", "notes": ["In the search this charge was never the lowest, at any Fermi level in the gap, so it would be seen only out of equilibrium, as after light or irradiation.", "A small a of Zr is rough, and wasn't used in finding the point group. The couplings were calculated with VASP's fine grid doubled. "], "structure_in_HSE06": {"in_words": "One Mg lies on a 7-fold site of Hf, with 7 O at 2.02 to 2.54 Å. One Zr lies on a 7-fold site of Hf, with 7 O at 1.97 to 2.32 Å. Those two atoms are 3.79 Å apart.", "atoms_as_element_x_y_z_spin": ["Mg -1.44 -1.20 0.27 0.00", "Zr 1.44 1.20 -0.27 0.00", "O 0.34 -0.28 0.44 0.02", "O -0.27 2.32 -0.57 0.00", "O -0.66 -2.06 2.06 0.02", "O -2.56 0.25 1.38 0.00", "O 0.73 0.58 -2.20 0.00", "O -2.12 0.13 -1.29 0.00", "O 2.12 2.71 1.13 0.00", "O -0.22 -2.79 -0.57 0.87", "O 3.04 0.10 -1.28 0.00", "O -3.05 -2.48 1.16 0.00", "O 2.65 0.18 1.36 0.00", "O 2.58 2.80 -1.50 0.00", "O -2.61 -2.49 -1.58 0.00"]}, "spin_on_all_atoms_by_element": {"HSE06": {"Hf": -0.03, "Mg": 0.0, "O": 1.03, "Zr": 0.0}, "DD-PBE0": {"Hf": -0.03, "Mg": 0.0, "O": 1.03, "Zr": 0.0}, "r²SCAN": {"Hf": -0.03, "Mg": 0.0, "O": 1.04, "Zr": 0.0}, "PBEsol": {"Hf": -0.03, "Mg": 0.0, "O": 1.04, "Zr": 0.0}}, "isotopes": {"²⁵Mg": {"I": "5/2", "γ/2π_MHz/T": -2.608, "Q_barn": 0.199, "natural_abundance_percent": 10.0, "tests_on_radicals": {"with s-like spin": {"all_electron_a_in_HSE06_MHz": -177, "VASP's_error_percent": {"HSE06": 0, "r²SCAN": -6, "PBEsol": 0}}, "VASP's_error_in_b_in_HSE06_percent": 1}}, "⁹¹Zr": {"I": "5/2", "γ/2π_MHz/T": -3.975, "Q_barn": -0.176, "natural_abundance_percent": 11.22, "tests_on_radicals": {"with pure d spin": {"all_electron_a_in_HSE06_MHz": 241, "VASP's_error_percent": {"HSE06": 16, "r²SCAN": 58}}, "with s-like spin": {"all_electron_a_in_HSE06_MHz": -255, "VASP's_error_percent": {"HSE06": -12, "r²SCAN": -9, "PBEsol": -10}}, "VASP's_error_in_b_in_HSE06_percent": 0}}, "¹⁷O": {"I": "5/2", "γ/2π_MHz/T": -5.774, "Q_barn": -0.0256, "natural_abundance_percent": 0.038, "tests_on_radicals": {"with s-like spin": {"all_electron_a_in_HSE06_MHz": -275, "VASP's_error_percent": {"HSE06": 3, "r²SCAN": 15, "PBEsol": 6}}, "with pure p spin": {"all_electron_a_in_HSE06_MHz": -58.8, "VASP's_error_percent": {"HSE06": 5, "r²SCAN": 69, "PBEsol": 19}}, "VASP's_error_in_b_in_HSE06_percent": 2}}, "¹⁷⁷Hf": {"I": "7/2", "γ/2π_MHz/T": 1.728, "Q_barn": 3.37, "natural_abundance_percent": 18.6, "tests_on_radicals": {"with pure d spin": "none", "with s-like spin": {"all_electron_a_in_HSE06_MHz": 511, "VASP's_error_percent": {"HSE06": 10, "r²SCAN": 10, "PBEsol": 12}}, "VASP's_error_in_b_in_HSE06_percent": -7}}}, "about_the_shells": "No symmetry was imposed on the runs. The approximate point group has those of the crystal's operations that keep the nearby atoms within 0.07 Å (0.2 Å in a flexible network, if its bonds match), and the main spins and their couplings within 15%, in HSE06 or on a mesh if one was run. Spins and tensors are averaged over it, since the supercell and its k-point often have less symmetry than the defect. Where they split like nuclei by more than that, the group found is too low. A shell is the nuclei of one element that lie about as far from the defect's middle and whose principal values match within about 5% of the largest, by symmetry or by chance. Its values are their mean, and its place, neighbours and axis are those of one of them. Only the defect's own atoms, those with the most spin and the most strongly coupled are given, and none that lies nearly as close to the defect's image in the next cell. The values are for one frozen structure, whose spin can be gathered on fewer atoms than ESR finds. A real centre that hops or tunnels between like distortions shows their average, and one on another of the host's sites may differ.", "approximate_point_group": "C1", "shells": [{"nucleus": "²⁵Mg", "count": 1, "role": "the defect's own", "place_Å": "-1.44 -1.20 0.27", "from_the_nearest_atom_with_the_most_spin_Å": 2.17, "neighbours": "6 O at 2.02 to 2.24 Å", "spin_on_each_atom": {"HSE06": -0.004, "DD-PBE0": -0.004, "r²SCAN": -0.004, "PBEsol": -0.003}, "spin_in_its_sphere_in_HSE06": {"s": -0.001, "p": -0.001}, "isotropic_a_MHz": {"HSE06": 1.96, "DD-PBE0": 1.94, "r²SCAN": 1.96, "PBEsol": 1.94}, "axial_b_MHz": {"HSE06": -0.25, "DD-PBE0": -0.25, "r²SCAN": -0.19, "PBEsol": -0.16}, "principal_values_in_HSE06_MHz": [2.22, 2.2, 1.46], "axis_of_b_in_HSE06": "-0.58 0.73 0.36", "quadrupole_coupling_eQVzz/h_MHz": {"HSE06": 4.69, "DD-PBE0": 4.62, "r²SCAN": 4.39, "PBEsol": 3.75}, "η_in_HSE06": 0.15}, {"nucleus": "⁹¹Zr", "count": 1, "role": "the defect's own", "place_Å": "1.44 1.20 -0.27", "from_the_nearest_atom_with_the_most_spin_Å": 4.33, "neighbours": "7 O at 1.97 to 2.32 Å", "spin_on_each_atom": {"HSE06": 0.0, "DD-PBE0": 0.0, "r²SCAN": 0.0, "PBEsol": 0.0}, "isotropic_a_MHz": {"HSE06": -0.52, "DD-PBE0": -0.6, "r²SCAN": -0.78, "PBEsol": -0.36}, "axial_b_MHz": {"HSE06": -0.15, "DD-PBE0": -0.17, "r²SCAN": -0.28, "PBEsol": -0.39}, "principal_values_in_HSE06_MHz": [-0.82, -0.44, -0.3], "axis_of_b_in_HSE06": "-0.56 -0.48 0.67", "quadrupole_coupling_eQVzz/h_MHz": {"HSE06": -24.5, "DD-PBE0": -24.5, "r²SCAN": -24.4, "PBEsol": -24.3}, "η_in_HSE06": 0.65}, {"nucleus": "¹⁷O", "count": 1, "role": "the one with the most spin in HSE06", "place_Å": "-0.22 -2.79 -0.57", "neighbours": "2 Hf at 2.16 to 2.23 Å and 1 Mg at 2.17 Å", "spin_on_each_atom": {"HSE06": 0.868, "DD-PBE0": 0.854, "r²SCAN": 0.773, "PBEsol": 0.593}, "spin_in_its_sphere_in_HSE06": {"s": 0.012, "p": 0.684}, "isotropic_a_MHz": {"HSE06": -44.4, "DD-PBE0": -42.1, "r²SCAN": -89.4, "PBEsol": -21.2}, "core's_part_of_a_in_HSE06_MHz": 108, "axial_b_MHz": {"HSE06": -127, "DD-PBE0": -125, "r²SCAN": -115, "PBEsol": -86.0}, "principal_values_in_HSE06_MHz": [-299, 83.0, 82.4], "axis_of_b_in_HSE06": "0.52 0.66 -0.54", "quadrupole_coupling_eQVzz/h_MHz": {"HSE06": -15.1, "DD-PBE0": -14.8, "r²SCAN": -13.3, "PBEsol": -9.46}, "η_in_HSE06": 0.08}, {"nucleus": "¹⁷O", "count": 1, "place_Å": "0.17 -2.02 -3.13", "from_the_nearest_atom_with_the_most_spin_Å": 2.71, "neighbours": "3 Hf at 2.04 to 2.18 Å", "spin_on_each_atom": {"HSE06": 0.045, "DD-PBE0": 0.048, "r²SCAN": 0.061, "PBEsol": 0.074}, "spin_in_its_sphere_in_HSE06": {"s": 0.002, "p": 0.041}, "isotropic_a_MHz": {"HSE06": -10.5, "DD-PBE0": -10.2, "r²SCAN": -13.3, "PBEsol": -7.45}, "core's_part_of_a_in_HSE06_MHz": 6.72, "axial_b_MHz": {"HSE06": -8.15, "DD-PBE0": -8.59, "r²SCAN": -10.5, "PBEsol": -11.7}, "principal_values_in_HSE06_MHz": [-26.8, -2.52, -2.14], "axis_of_b_in_HSE06": "-0.18 0.06 0.98", "quadrupole_coupling_eQVzz/h_MHz": {"HSE06": 1.33, "DD-PBE0": 1.31, "r²SCAN": 1.25, "PBEsol": 1.16}, "η_in_HSE06": 0.9}, {"nucleus": "¹⁷⁷Hf", "count": 1, "place_Å": "1.55 -3.99 -0.29", "from_the_nearest_atom_with_the_most_spin_Å": 2.16, "neighbours": "7 O at 2.03 to 2.21 Å", "spin_on_each_atom": {"HSE06": -0.012, "DD-PBE0": -0.012, "r²SCAN": -0.013, "PBEsol": -0.011}, "spin_in_its_sphere_in_HSE06": {"s": -0.001, "p": -0.001, "d": -0.012}, "isotropic_a_MHz": {"HSE06": -19.5, "DD-PBE0": -19.1, "r²SCAN": -19.4, "PBEsol": -15.2}, "axial_b_MHz": {"HSE06": -0.87, "DD-PBE0": -0.84, "r²SCAN": -0.79, "PBEsol": -0.52}, "principal_values_in_HSE06_MHz": [-21.2, -19.0, -18.2], "axis_of_b_in_HSE06": "0.81 -0.58 -0.04"}, {"nucleus": "¹⁷O", "count": 1, "place_Å": "0.26 -5.37 0.45", "from_the_nearest_atom_with_the_most_spin_Å": 2.82, "neighbours": "3 Hf at 2.03 to 2.16 Å", "spin_on_each_atom": {"HSE06": 0.035, "DD-PBE0": 0.038, "r²SCAN": 0.049, "PBEsol": 0.06}, "spin_in_its_sphere_in_HSE06": {"s": 0.001, "p": 0.032}, "isotropic_a_MHz": {"HSE06": -6.37, "DD-PBE0": -6.15, "r²SCAN": -8.76, "PBEsol": -4.2}, "core's_part_of_a_in_HSE06_MHz": 5.31, "axial_b_MHz": {"HSE06": -6.45, "DD-PBE0": -6.82, "r²SCAN": -8.41, "PBEsol": -9.64}, "principal_values_in_HSE06_MHz": [-19.3, 0.25, -0.1], "axis_of_b_in_HSE06": "-0.43 0.90 -0.02", "quadrupole_coupling_eQVzz/h_MHz": {"HSE06": -1.04, "DD-PBE0": -1.04, "r²SCAN": -1.1, "PBEsol": -1.08}, "η_in_HSE06": 0.57}, {"nucleus": "¹⁷⁷Hf", "count": 1, "place_Å": "-1.05 -3.53 -2.50", "from_the_nearest_atom_with_the_most_spin_Å": 2.23, "neighbours": "7 O at 2.04 to 2.23 Å", "spin_on_each_atom": {"HSE06": -0.011, "DD-PBE0": -0.011, "r²SCAN": -0.012, "PBEsol": -0.01}, "spin_in_its_sphere_in_HSE06": {"p": -0.001, "d": -0.011}, "isotropic_a_MHz": {"HSE06": -16.0, "DD-PBE0": -15.7, "r²SCAN": -16.0, "PBEsol": -13.1}, "axial_b_MHz": {"HSE06": -0.73, "DD-PBE0": -0.71, "r²SCAN": -0.68, "PBEsol": -0.45}, "principal_values_in_HSE06_MHz": [-17.5, -15.7, -14.9], "axis_of_b_in_HSE06": "0.35 0.45 0.82"}, {"nucleus": "¹⁷O", "count": 1, "place_Å": "0.34 -0.28 0.44", "from_the_nearest_atom_with_the_most_spin_Å": 2.77, "neighbours": "1 Zr at 1.97 Å, 1 Mg at 2.02 Å and 1 Hf at 2.07 Å", "spin_on_each_atom": {"HSE06": 0.02, "DD-PBE0": 0.022, "r²SCAN": 0.034, "PBEsol": 0.051}, "spin_in_its_sphere_in_HSE06": {"s": 0.001, "p": 0.018}, "isotropic_a_MHz": {"HSE06": -4.91, "DD-PBE0": -4.97, "r²SCAN": -7.31, "PBEsol": -4.92}, "core's_part_of_a_in_HSE06_MHz": 2.87, "axial_b_MHz": {"HSE06": -3.73, "DD-PBE0": -4.06, "r²SCAN": -5.89, "PBEsol": -7.92}, "principal_values_in_HSE06_MHz": [-12.4, -1.21, -1.16], "axis_of_b_in_HSE06": "0.05 0.84 0.54", "quadrupole_coupling_eQVzz/h_MHz": {"HSE06": 0.79, "DD-PBE0": 0.82, "r²SCAN": 0.99, "PBEsol": 1.1}, "η_in_HSE06": 0.8}], "agreement_between_methods": {"about": "Each is against HSE06. The overlap is 1 − Σ|s − s′|/Σ(|s| + |s′|) over all atoms, and is 1 where their spins are the same. The counts and the mean are over the shells above that have a principal value of 5 MHz or more in HSE06, and the mean is of the changes' sizes, in the principal value whose axis lies nearest to that of HSE06's largest. DD-PBE0 has nearly HSE06's share of exact exchange in this host, so their agreement is little test.", "DD-PBE0": {"overlap_of_the_atoms'_spins": 0.99, "shells_with_the_same_sign_of_a": "6 of 6", "same_strongest_shell": true, "mean_change_in_the_largest_principal_value_percent": 3}, "r²SCAN": {"overlap_of_the_atoms'_spins": 0.9, "shells_with_the_same_sign_of_a": "6 of 6", "same_strongest_shell": true, "mean_change_in_the_largest_principal_value_percent": 21}, "PBEsol": {"overlap_of_the_atoms'_spins": 0.73, "shells_with_the_same_sign_of_a": "6 of 6", "same_strongest_shell": true, "mean_change_in_the_largest_principal_value_percent": 31}}, "host_crystal": {"space_group": "P2_1/c", "primitive_cell_Å": ["5.1136 0.0000 -0.0068", "0.0000 5.1816 0.0000", "-0.8647 0.0000 5.2237"], "supercell_matrix": [[-1, 2, -1], [1, 2, 1], [2, -1, -1]], "nearest_image_Å": 12.4}, "run_times": ["a rough start in PBEsol or PBEsol+U, an HSE06 relaxation, and the couplings in HSE06 and then in the three other methods, in VASP (144 atoms): 7,748 s on 16 vCPUs (Intel Xeon)."]}